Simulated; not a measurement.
{"formula": "BaTe4O9", "space_group": "C2/c", "property": "point defect", "of": {"defect": "F on O's site", "site": ["O", "8f", 0.0064, 0.4975, 0.0566]}, "method": {"name": "r²SCAN supercell at one k-point, searched from several starting structures in PBEsol, corrected for its size, and set against HSE06's band edges", "program": "VASP 6.6.1, with our DFT code for the band edges and the permittivity, and pydefect 0.10.1 for the correction"}, "notes": ["The remaining notes are on the crystal's structure and ground state.", "The gap in r²SCAN is typically 20 to 30% too narrow, by our tests."], "caution": "Some of these results are doubtful; see the notes after them.", "structure": {"cell": {"a": 19.693, "b": 4.55, "c": 23.294, "beta": 113.13}, "sites": [["Ba", "8f", 0.2089, 0.2174, 0.1596], ["Te", "8f", 0.0398, 0.323, 0.6528], ["Te", "8f", 0.0831, 0.348, 0.5086], ["Te", "8f", 0.1129, 0.1727, 0.2813], ["Te", "8f", 0.197, 0.0159, 0.4498], ["O", "8f", 0.0064, 0.4975, 0.0566], ["O", "8f", 0.0602, 0.2833, 0.1822], ["O", "8f", 0.0906, 0.2145, 0.746], ["O", "8f", 0.1128, 0.2611, 0.4349], ["O", "8f", 0.1261, 0.2633, 0.6412], ["O", "8f", 0.1361, 0.311, 0.0321], ["O", "8f", 0.1672, 0.0651, 0.8607], ["O", "8f", 0.203, 0.2355, 0.2763], ["O", "8f", 0.2383, 0.1782, 0.551]], "relaxed_in": "r²SCAN", "starting_structure": "a measured one from the Crystallography Open Database"}, "values": {"host_band_gap_eV": 4.3, "stable_charges": [1, -1], "further_charges_may_be_stable": true, "transition_levels": [{"charges": "+1/-1", "above_valence_band_eV": 2.67, "below_conduction_band_eV": 1.63}], "formation_energy_with_fermi_level_at_valence_band_top_eV": {"+1": -1.18, "0": 1.8, "-1": 4.16}, "formation_energy_with_fermi_level_in_mid_gap_eV": 0.97, "growth_for_these_energies": {"favours_the_defect": "most", "chemical_potentials_from_elements_at_0_K_eV": {"F": -3.23, "O": -1.59}, "in_equilibrium_with": ["elemental Te", "solid TeO₂ from the Materials Project", "solid BaF₂ from the Materials Project"]}, "capture_of_a_carrier": {"charge_before": -1, "captures": "hole", "zero_phonon_line_eV": 2.36, "relaxation_energy_eV": 1.01, "mean_phonon_energy_meV": 49, "huang_rhys_factor": null, "classical_barrier_to_nonradiative_capture_eV": 0.45, "emission_peak_if_radiative_eV": 1.35, "emission_width_at_300_K_eV": 0.61}}, "ground_state": {"method": "r²SCAN", "program": "our DFT code", "energy_above_hull_meV_per_atom": 0, "magnetic_order": "none"}, "notes_on_the_results": {"notes": ["Charges from +1 to −3 were calculated, in a supercell of 112 atoms whose images lie 9.1 Å apart. There, at one mean-value k-point, away from Γ, VASP relaxed 22 defect structures with PBEsol, and then, with r²SCAN, the best at each charge that the defect held. A relaxation stops, often at its first step in the second functional, once it is predicted to gain under 4 meV more in the first or 8 meV in the second, and that gain is counted. One that runs out of steps may have up to 50 meV left. The size correction (after Kumagai and Oba) uses a static permittivity of 10 to 32 by axis. Of three sites it is on the one that is lowest at a charge of +1, by 0.05 and 0.08 eV in PBEsol. Its other charges were started only there, and on another site its levels may differ. Of the nine sites that O has, only three were calculated.", "Aligned by the mean electrostatic potential, HSE06's valence-band top lies 0.51 eV below r²SCAN's, and its conduction-band bottom 0.27 eV above r²SCAN's, whose gap is 3.52 eV with the supercell's settings. These values leave out spin–orbit coupling, which narrows the ground state's gap by 0.07 eV. Unless it is said below, a deep level stays put while those edges move, so its depth changes by that edge's shift.", "The level (+1/−1) takes more than one electron at once (negative U), and there the charge 0 lies 0.31 eV higher.", "At a charge of +1, it has 2 Te at 2.10 to 2.46 Å and 1 O at 2.53 Å, where O had 3 Te at 1.94 to 2.31 Å and 1 O at 2.66 Å (of which 1 Te is now 2.68 Å away), and lies 0.3 Å off the site. At a charge of −1, it has 3 Te at 2.16 to 3.04 Å, 2 O at 2.46 to 2.60 Å and 1 Ba at 3.11 Å, where O had 3 Te at 1.94 to 2.31 Å and 1 O at 2.64 Å, and lies 1.0 Å off the site, and one O atom has moved 0.9 Å away from the defect's site. At a charge of −3, it has 2 Te at 2.15 to 2.51 Å and 1 O at 2.54 Å, where O had 3 Te at 1.94 to 2.31 Å and 1 O at 2.64 Å (of which 2 Te are now 2.88 to 3.06 Å away), and lies 2.3 Å off the site.", "At a charge of −1 the defect can capture a hole from the valence-band top, which frees 2.36 eV. The atoms then move, by 13.9 amu^½ Å in mass-weighted distance, and give 1.01 eV to phonons, so the emission peaks at 1.35 eV. Of that relaxation, 0.19 eV is the correction for the cell's size, mostly for the ions' polarisation beyond it. The motion and its forces are only those within the cell. By the forces that set off that motion, the phonons' mean energy is 49 meV, and so the Huang–Rhys factor is 21. That makes the band 0.52 eV wide at half its height in the cold, and 0.61 eV at 300 K. The two states' parabolas cross 0.45 eV up, which is the classical barrier to capture without light. Any error in HSE06's gap passes into these energies. This capture is at the level (0/−1), 2.36 eV above the valence-band top and 1.94 eV below the conduction-band bottom. That isn't among the levels above, since the state at a charge of 0 misses being stable by 0.31 eV where it comes nearest. In that state, with one unpaired electron and 62% of the atoms' spin on one Te, it has 2 Te at 2.14 to 2.55 Å and 1 O at 2.60 Å, where O had 3 Te at 1.94 to 2.31 Å and 1 O at 2.64 Å (of which 1 Te is now 2.72 Å away), and lies 0.4 Å off the site. Stiff modes rule the phonons' mean energy, and far softer ones the atoms' motion, so that Huang–Rhys factor can't be trusted. The hole is taken from its band's edge, though by this method it first traps itself in this crystal, by 0.46 eV, which would lower the zero-phonon line by as much. In our tests in GaN, this method's emission peaks were 0.15 to 0.9 eV too low.", "At a charge of −3, but for the move of the conduction-band bottom to HSE06's, electrons are bound hardly more deeply than in the perfect crystal, if at all, and may lie on the host. So that charge isn't counted. Whether a charge more negative than −1 is stable isn't known, since that turns on an energy that this method can't give.", "These numbers aren't settled, and are only for information. With the Fermi level at the valence-band top, the formation energy came out at 7.78 eV at a charge of −2 and 10.83 eV at −3. Counted from the valence-band top, the runs put the level (−1/−3) at 3.33 eV.", "F₂ and O₂ are taken as no richer than at 1000 K and 1 bar, and all else is at 0 K. With the Fermi level less than 1.18 eV above the valence-band top, or less than 0.14 eV below the conduction-band bottom, its energy is below zero, so it would form until it had pushed the Fermi level back.", "At a charge of −3 it has moved so far that it is really an interstitial beside a vacancy. Only the nearest neighbours are listed, so longer bonds may be left out. HSE06 often makes so wide a gap too narrow, by a few tenths of an eV or, in the widest, by over 2 eV, so levels may lie further from one edge or both than is given, and one just inside the true gap may be missed. The edges' error also passes into the formation energies of charged states, and of those with a shallow or localised carrier."], "on_the_method": {"known_error": "Twenty donors' levels were 0.15 eV from measured ones on average, but the seven deeper than 0.1 eV were 0.4 off and the worst 1.4; formation energies were 0.5 eV off for Schottky and Frenkel pairs, nearly all in halides, and a like calculation of neutral oxygen vacancies was 0.8 eV off."}}, "run_times": {"this_property": ["Our DFT code, HSE06 single point with band energies (56 atoms, 12 k-points, bands at 3 k-points): 13 min on 32 vCPUs (AMD EPYC).", "Our DFT code, r²SCAN single point with band energies (56 atoms, 40 k-points, bands at 4 k-points): 27 s on 16 vCPUs (AMD EPYC).", "Our DFT code, r²SCAN DFPT Γ-point phonons, permittivity and Born charges with their ground state (56 atoms, 12 k-points, further k-points of its own for the field's response): 5.2 min on 16 vCPUs (AMD EPYC).", "pydefect, finite-size charge corrections, 24 runs: 2 to 4 s each on 4 vCPUs (Intel Xeon), summing to 59 s.", "Its runs, timed or not, include those on the perfect crystal, and any on an element, but not those behind its hull of competing phases."]}}